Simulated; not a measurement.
{"formula": "Li2PbThCl8", "space_group": "P-1", "property": "relaxed structure and formation energy", "method": {"name": "r²SCAN+rVV10", "program": "our DFT code"}, "notes": ["The values with spin–orbit coupling rest on a further run, with no atom moved. All the others leave it out. In our tests on ThN and ThTe, the coupling raised the formation energy by 0.01 eV per atom in our DFT code, but by 0.06 and 0.03 in VASP.", "The hull is built from a list of measured and predicted phases of these elements, in the same method. Most of those were relaxed by a learned potential and then loosely by DFT, which in a few left the potential's cell as it was.", "In our tests the cohesive energies of Th to Cm missed by up to 1 eV per atom.", "Without spin–orbit coupling, which lowers free atoms of Tl, Pb, Bi and Po, the cohesive energy is too high.", "A label such as Cl1 counts that element's sites, in the structure's order.", "The formation energy is relative to bcc Li, fcc Pb, fcc Th and Cl₂ molecules.", "Our list of phases has no other structure of this formula, so none was compared.", "Thorium has no stable isotope, so this crystal is radioactive.", "Without spin–orbit coupling, the gap in r²SCAN+rVV10 of a halide of Tl or Pb is typically about 10% too narrow.", "With spin–orbit coupling a gap in r²SCAN+rVV10 is usually too narrow, so it needn't be nearer the real one than the gap without."], "values": {"formation_energy_eV_per_atom": -2.069, "energy_above_hull_meV_per_atom": 84, "cohesive_energy_eV_per_atom": 4.0, "band_gap_eV": 4.17, "gap_is_direct": false, "least_direct_gap_eV": 4.32, "density_g_per_cm3": 3.67, "volume_Å3_per_atom": 27.74, "magnetic_order": "none", "formation_energy_with_spin_orbit_eV_per_atom": -2.042, "band_gap_with_spin_orbit_eV": 3.77, "least_direct_gap_with_spin_orbit_eV": 3.81, "dimensions_of_bonding": 3, "is_polar": false, "nearest_neighbours_Å": {"Li–Cl": 2.32, "Th–Cl": 2.66, "Pb–Cl": 2.82}, "neighbours": {"Li": "4 Cl at 2.32 to 2.44 Å [LiCl₄ tetrahedron, angles 98 to 131°]", "Pb": "6 Cl (2 at 2.82, 2 at 2.91 and 2 at 2.96 Å) [PbCl₆ octahedron, angles 77 to 103°]", "Th": "6 Cl (2 at 2.66, 2 at 2.68 and 2 at 2.75 Å) [ThCl₆ octahedron, angles 84 to 96°]", "Cl1": "1 Th at 2.68 Å and 1 Pb at 2.91 Å", "Cl2": "1 Li at 2.44 Å, 1 Th at 2.75 Å and 1 Pb at 2.96 Å", "Cl3": "1 Li at 2.36 Å and 1 Th at 2.66 Å", "Cl4": "2 Li at 2.32 and 2.33 Å (82° apart) and 1 Pb at 2.82 Å"}, "shortest_distances_of_other_pairs_Å": {"Li–Li": 3.06}, "lowest_mixture_of_other_formulas": [{"formula": "ThCl4", "space_group": "I4_1/a", "share_of_atoms": 0.417, "formation_energy_eV_per_atom": -2.589, "structure_is_from": "the Materials Project"}, {"formula": "LiCl", "space_group": "Fm-3m", "share_of_atoms": 0.333, "formation_energy_eV_per_atom": -2.126, "structure_is_from": "the Materials Project"}, {"formula": "PbCl2", "space_group": "Pnma", "share_of_atoms": 0.25, "formation_energy_eV_per_atom": -1.464, "structure_is_from": "the Materials Project"}], "energy_above_that_mixture_meV_per_atom": 84}, "structure": {"cell": {"a": 6.291, "b": 6.574, "c": 8.637, "alpha": 71.89, "beta": 90.24, "gamma": 79.31}, "sites": [["Li", "2i", 0.4567, 0.3644, 0.1715], ["Pb", "1a", 0, 0, 0], ["Th", "1b", 0, 0, 0.5], ["Cl", "2i", 0.1114, 0.2398, 0.6767], ["Cl", "2i", 0.1012, 0.2622, 0.2045], ["Cl", "2i", 0.3934, 0.7479, 0.5578], ["Cl", "2i", 0.4205, 0.7381, 0.0529]], "relaxed_in": "r²SCAN+rVV10", "before_relaxation": {"source": "a calculated one from the Alexandria database", "space_group": "P-1", "cell": {"a": 6.682, "b": 6.976, "c": 8.732, "alpha": 72.62, "beta": 89.88, "gamma": 79.18}, "sites": [["Li", "2i", 0.4587, 0.3633, 0.1717], ["Pb", "1a", 0, 0, 0], ["Th", "1b", 0, 0, 0.5], ["Cl", "2i", 0.1143, 0.2198, 0.679], ["Cl", "2i", 0.1374, 0.2218, 0.2163], ["Cl", "2i", 0.3618, 0.7466, 0.5707], ["Cl", "2i", 0.3828, 0.7229, 0.0468]]}}, "notes_on_the_results": {"notes": ["DFT reaches this structure both by itself and after a learned potential has taken the relaxation's first steps. No distortion of lower symmetry was looked for, except any that an order of spins or orbitals brings, so the crystal may be unstable against one.", "Through its 4 Cl, Li shares an edge with 1 Li, and corners with 3 Pb and 2 Th. Through its 6 Cl, Pb shares edges with 2 Th, and corners with 6 Li. Through its 6 Cl, Th shares edges with 2 Pb, and corners with 4 Li.", "No moments survive from a start with parallel spins.", "The band gap is indirect, from a point near k = (−0.07, 0.16, 0.52) to Γ. The least direct gap lies at a point near k = (−0.07, 0.18, 0.52). Here k is in the reciprocal axes of the conventional cell."], "on_the_method": {"known_error": "On compounds with a large volume per atom in our tests, it missed measured formation enthalpies by 0.06 eV per atom and volumes by 1.7% on average. Its competing phases and elements may have used any of our builds. Put on one zero, their energies agreed within 0.13 meV per atom in nine of ten, but about one magnetic run in fifty ended in another state."}}, "run_times": {"relaxation_and_ground_state": ["The learned potential PET-MAD, first guess at the structure, which DFT may not use (12 atoms): 13 s on 4 vCPUs (AMD EPYC).", "Our DFT code, r²SCAN+rVV10 single point, 3 runs (12 atoms): from 9 s (36 k-points, spin-polarised) to 14 s (32 k-points, spin-polarised) on 16 vCPUs (Intel Xeon), summing to 34 s.", "Our DFT code, r²SCAN+rVV10 single point (12 atoms, 24 k-points): 21 s on 4 vCPUs (Intel Xeon).", "Our DFT code, r²SCAN+rVV10 relaxation, 3 runs (12 atoms): from 9 s (24 k-points, 2 steps) to 17 s (36 k-points, 6 steps) on 16 vCPUs (Intel Xeon), summing to 39 s.", "Our DFT code, r²SCAN+rVV10 single point with band energies, 3 runs (12 atoms, 40 k-points): from 10 s (bands at 30 k-points) to 13 s (bands at 144 k-points) on 16 vCPUs (Intel Xeon), summing to 34 s.", "Our DFT code, r²SCAN+rVV10+SOC single point with band energies, 2 runs (12 atoms, 24 k-points): 18 s (with a search for the band edges over many further k-points) and 19 s (bands at 14 k-points) on 16 vCPUs (Intel Xeon).", "Together these used 41 vCPU-minutes."]}}